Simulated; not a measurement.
{"formula": "CaAgSn", "space_group": "P-6m2", "property": "optical response and colour of a metal", "method": {"name": "r²SCAN", "program": "dft", "known_error": "In our tests on 21 metals, its reflectance near 633 nm missed the measured one by 4 percentage points in the median, but by 19 to 28 in copper, TiN and AuAl₂, and in an earlier test by 38 in VN."}, "notes": ["The spectrum is that of independent particles, without local fields or spin–orbit coupling. The free electrons' damping isn't calculated, but taken as 0.1 eV. The transitions between bands are smeared by 0.1 eV, and their lifetimes, which would smooth peaks and dips, are left out.", "A reflectance is a flat surface's at normal incidence, and the colour is that of its mirror reflection in daylight. They and ε are means over polarisations. The film is free-standing and has that mean ε, and the sunlight is AM1.5G. The sphere is far smaller than the wavelength, and a value for a range is a mean over photon energy.", "r²SCAN puts the filled d bands of Ag too high, so any transitions from them begin too low, in a true metal by some tenths of an eV.", "The lowest plasmon is taken as the first energy at which ε₁ rises through zero with an ε₂ under 2, or under 5 if that zero is sharp. The strongest peak of energy loss can lie far higher. Over 8 eV ε₁ often grazes zero, so the plasmon can be many eV wide, and another zero could have counted. Its energy hasn't been tested against measurement."], "values": {"unscreened_plasma_energy_of_free_electrons_eV": 3.15, "least_unscreened_plasma_energy_over_polarisations_eV": 2.21, "polarisation_of_plasmon_and_onset": "across c", "lowest_plasmon_eV": 12.08, "interband_onset_eV": null, "reflectance_percent": {"450 nm": 58, "550 nm": 58, "633 nm": 56, "650 nm": 54}, "permittivity_at_633_nm": {"ε1": 8.4, "ε2": 21}, "interband_ε2": {"0.5 eV": 22, "0.75 eV": 15, "1 eV": 9.4, "1.25 eV": 16, "1.5 eV": 30, "2 eV": 23, "3 eV": 8.5, "5 eV": 5.9}, "colour_CIELAB": {"L*": 81, "a*": -3, "b*": 0, "C*": 3}, "sunlight_absorbed_by_an_opaque_piece_percent": 48, "daylight_through_a_10_nm_film_percent": 20, "width_of_hyperbolic_range_eV": 0.0, "absorption_of_a_small_sphere_in_water_um2_per_um3": {"400 to 700 nm": 17, "700 to 1350 nm": 5.4}, "mean_interband_ε2_from_800_to_2500_nm": 17}, "structure": {"cell": {"a": 4.809, "c": 11.035}, "sites": [["Ca", "1a", 0, 0, 0], ["Ca", "2g", 0, 0, 0.3317], ["Ag", "1d", "1/3", "2/3", 0.5], ["Ag", "2i", "2/3", "1/3", 0.1889], ["Sn", "1f", "2/3", "1/3", 0.5], ["Sn", "2h", "1/3", "2/3", 0.1436]], "relaxed_in": "r²SCAN", "starting_structure": "a calculated one, made by putting other elements into a structure from the Materials Project or the Crystallography Open Database and relaxing it with the learned potential PET-OMat"}, "ground_state": {"method": "r²SCAN", "program": "dft", "energy_above_hull_meV_per_atom": 0, "magnetic_order": "none"}, "notes_on_the_results": {"notes": ["The free electrons' plasma energy is 3.15 eV (3.5 across c and 2.2 along c). The plasmon is given for light polarised across c, where the crystal conducts best. That polarisation's ε₁ first rises through zero at 1.07 eV, but with an ε₂ of 8.7 that is too damped to count as a plasmon. The lowest zero that is sharp, or has little loss, is the plasmon at 12.08 eV.", "Up to 8 eV, the mean ε₂ of the transitions between bands has local peaks of 30 at 1.5 eV, 24 at 2.1 eV and 11 at 4.1 eV. For light polarised across c, the ε₂ of the transitions between bands is already over 1 at 0.3 eV, the lowest energy that is looked at, so no onset is given. A clear window, in which it stays under 1 just above the plasmon, is looked for only where the plasmon lies under 5 eV.", "At 633 nm, by axis, ε is 19 + 21i across c and −13 + 23i along c. Depending on the polarisation, it reflects 50% across c and 68% along c, a contrast of 18 points.", "The absorption of a small sphere of it in water has no strong, clear peak between 0.5 and 5 eV, but rises to 87 μm² per μm³ by 5 eV. The sphere's plasmon needs ε₁ near −3.5 and a small ε₂.", "From 1.54 eV to 2.42 eV, ε₁ is negative for one polarisation and positive for another, and that is the widest of several such stretches. But to count as hyperbolic it has to be larger in size than ε₂ in both, and no such range is 0.05 eV wide. Within that stretch it comes nearest at 1.92 eV, where ε is 20 + 17i across c and −14 + 24i along c."]}, "run_times": {"this_property": ["r²SCAN single point with independent-particle optics (9 atoms, 324 k-points, 142 bands, k·p interpolation between the k-points): 2.0 min on 4 vCPUs (AMD EPYC)."]}}